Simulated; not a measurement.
{"formula": "NiIn2", "space_group": "Fm-3m", "property": "orbital make-up of the electronic states", "method": {"name": "r²SCAN, with Löwdin's projections of the states", "program": "our DFT code", "known_error": "In our tests on 61 crystals, our DFT code and VASP agreed within 0.05 eV on a centre and 1 point on a share nine times in ten, but another choice of orbitals often changes a share by 10 to 60% of itself, and typically moves a centre by 0.1 eV, or by 0.3 for an early metal's d and 0.7 for a metal's p."}, "notes": ["Our DFT code projects the states on free atoms' orbitals, made orthogonal by Löwdin's method, and our own script averages over energy, so counts and shares are approximate.", "A shell's centre is the mean energy of the middle 80% of its filled states, over all its element's atoms, and its marks are the means around their 10% and 90% points. Its count includes its share of the bonds, so a formally empty shell has one too.", "Energies are from the Fermi level, and states are counted down to −12 eV, or −17 for In 5s and In 5p. A shell may have gaps between its marks, so its centre is a mean and needn't be a level. Weight in a distant band can pull a mark far out, and the centre too.", "Densities of states are of both spins, and are converged to about 5%, except beside narrow peaks and in dips. Those at the Fermi level are averaged over about 0.1 eV, so beside a steep edge they take in its tail.", "The rest of the states lies in shells that aren't named, such as most elements' outer s, or in no orbital, as between the atoms. Most metals' empty p shells aren't projected on, so their neighbours' counts and shares take in part of that weight.", "These states are calculated without spin–orbit coupling, which would split In 5p."], "values": {"filled_shells": {"Ni 3d": {"electrons_per_atom": 8.9, "centre_eV": -1.7, "lower_mark_eV": -2.7, "upper_mark_eV": -0.9}, "In 5s": {"electrons_per_atom": 1.1, "centre_eV": -5.73, "lower_mark_eV": -8.8, "upper_mark_eV": -2.3}, "In 5p": {"electrons_per_atom": 2.1, "centre_eV": -3.34, "lower_mark_eV": -7.6, "upper_mark_eV": -0.6}}, "states_at_the_fermi_level_per_eV_per_atom": 0.43, "mean_states_per_eV_per_atom_in_ranges_from_the_fermi_level": {"−1.5 to 0 eV": 0.93, "−0.3 to 0 eV": 0.47, "0 to 0.3 eV": 0.4, "0 to 1.5 eV": 0.33}, "shares_at_the_fermi_level_percent": {"In 5p": 51, "Ni 3d": 35, "In 5s": 8, "the rest": 6}, "states_at_the_fermi_level_per_eV_per_atom_of_its_element": {"Ni 3d": 0.44, "In 5s": 0.054, "In 5p": 0.33}}, "structure": {"cell": {"a": 6.165}, "sites": [["Ni", "4a", 0, 0, 0], ["In", "8c", 0.25, 0.25, 0.25]], "relaxed_in": "r²SCAN", "starting_structure": "a calculated one from the Alexandria database"}, "ground_state": {"method": "r²SCAN", "program": "our DFT code", "energy_above_hull_meV_per_atom": 11, "magnetic_order": "none"}, "notes_on_the_results": {"notes": ["Within 1.5 eV of the Fermi level the density of states, per eV and atom and averaged over about 0.1 eV, is highest (5.16) at the lower end of that range. Within 1.5 eV of the Fermi level it is lowest (0.28) at +1.00 eV."]}, "run_times": {"this_property": ["Our DFT code, r²SCAN single point with density of states (3 atoms, 10×10×10 k-mesh, 18×18×18 k-mesh for the density of states): 8 s on 4 vCPUs (AMD EPYC)."]}}